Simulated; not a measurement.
{"formula": "NiScInTe3", "space_group": "Cmcm", "property": "band gap", "method": {"name": "HSE06, without phonons or spin–orbit coupling", "program": "dft", "known_error": "In our tests HSE06 left no gap in two magnets that are measured to have one of about 1 eV or more."}, "notes": ["The calculation keeps the crystal's symmetry, so it could miss a gap that needs orbitals or charges to order, or atoms to pair."], "caution": "The crystal's structure or ground state is in some doubt; see the notes after the results.", "values": {"band_gap_eV": 0.0, "sizes_of_the_largest_moments_within_atomic_spheres_μB": {"Ni": 0.92}}, "structure": {"cell": {"a": 3.971, "b": 14.691, "c": 10.608}, "sites": [["Ni", "4c", 0, 0.4748, 0.25], ["Sc", "4a", 0, 0, 0], ["In", "4c", 0, 0.7565, 0.25], ["Te", "4c", 0, 0.0805, 0.25], ["Te", "8f", 0, 0.3637, 0.0667]], "relaxed_in": "r²SCAN+rVV10", "starting_structure": "a calculated one from the Open Quantum Materials Database"}, "ground_state": {"method": "r²SCAN+rVV10", "program": "dft", "energy_above_hull_meV_per_atom": 114, "band_gap_eV": 0.0, "band_gap_with_spin_orbit_eV": 0.0, "magnetic_order": "antiferromagnetic"}, "notes_on_the_results": {"notes": ["The remaining notes are on the crystal's structure and ground state.", "DFT often gives a metal weak moments that the real one lacks, so this one's may not be real.", "In its magnetic order, a distortion strains the crystal by up to 0.4% and shifts atoms by up to 0.10 Å, which is averaged out in the structure that is given."]}, "run_times": {"this_property": ["HSE06 single point with band energies, 2 runs (24 atoms, 24 k-points, bands at 7 k-points, spin-polarised): 2.3 to 3.9 min each on 32 vCPUs.", "PBEsol+U single point, 2 runs (24 atoms, 5 k-points, spin-polarised): 14 to 25 s each on 4 vCPUs (AMD EPYC).", "PBEsol+U search for the lowest filling of the orbitals (24 atoms, 5 k-points, spin-polarised, light settings): 11 min on 4 vCPUs (Intel Xeon).", "Together these used 4.1 vCPU-hours."]}}